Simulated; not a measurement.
{"formula": "Cu2OsBr6", "space_group": "R-3", "property": "relaxed structure and formation energy", "method": {"name": "r²SCAN+rVV10", "program": "dft", "known_error": "On layered crystals in our tests, it missed measured formation enthalpies by 0.08 eV per atom and volumes by 1.9% on average. Its competing phases and elements may have used any of our builds. Put on one zero, their energies agreed within 0.13 meV per atom in nine of ten, but about one magnetic run in fifty ended in another state."}, "notes": ["DFT took every step of the relaxation. No distortion of lower symmetry was looked for, except any that an order of spins or orbitals brings, so the crystal may be unstable against one.", "The values with spin–orbit coupling rest on a further run, with no atom moved and the spins started along c. All the others leave it out.", "The hull is built from a list of measured and predicted phases of these elements, in the same method. Most of those were relaxed by a learned potential and then loosely by DFT, which in a few left the potential's cell as it was.", "In our tests the cohesive energies of 22 transition metals missed by 0.4 eV per atom on average, and a compound carries its elements' errors in proportion.", "The formation energy is relative to fcc Cu, hcp Os and solid Br₂.", "Our list of phases has no other structure of this formula, so none was compared.", "r²SCAN binds monovalent Cu in halides too weakly against divalent Cu and the metal, by 0.3 to 0.5 eV for each Cu atom in our tests against measurement. So it makes the real CuCl, CuBr and CuI unstable, and halides with less Cu too stable.", "Without a U, r²SCAN+rVV10 can turn an insulating oxide or halide with moments into a metal.", "The magnetic orders were compared without spin–orbit coupling, which is strong on Os, and can change which is lowest.", "r²SCAN+rVV10 can give a metal moments that are too large, or that the real one lacks, and can choose the wrong order."], "caution": "Some of these results are doubtful; see the notes after them.", "values": {"formation_energy_eV_per_atom": -0.274, "energy_above_hull_meV_per_atom": 68, "cohesive_energy_eV_per_atom": 3.13, "band_gap_eV": 0.0, "states_at_fermi_level_per_eV_per_atom": 0.17, "unenhanced_sommerfeld_coefficient_mJ_per_K2_per_mol_of_atoms": 0.41, "density_g_per_cm3": 6.0, "volume_Å3_per_atom": 24.51, "magnetic_order": "antiferromagnetic", "kind_of_order_is_decided_in_this_method": false, "net_moment_μB_per_formula_unit": 0.0, "formation_energy_with_spin_orbit_eV_per_atom": -0.28, "band_gap_with_spin_orbit_eV": 0.0, "states_at_fermi_level_with_spin_orbit_per_eV_per_atom": 0.2, "dimensions_of_bonding": 2, "is_polar": false, "nearest_neighbours_Å": {"Cu–Br": 2.35, "Os–Br": 2.49}, "neighbours": {"Cu": "3 Br at 2.35 Å [CuBr₃ trigonal plane]", "Os": "6 Br at 2.49 Å [OsBr₆ octahedron]", "Br": "1 Cu at 2.35 Å and 1 Os at 2.49 Å (Cu–Br–Os 111°)"}, "shortest_distances_of_other_pairs_Å": {"Cu–Os": 3.99}, "lowest_mixture_of_other_formulas": [{"formula": "CuBr2", "space_group": "C2/m", "share_of_atoms": 0.667, "formation_energy_eV_per_atom": -0.422, "structure_is_from": "the Materials Project"}, {"formula": "OsBr4", "space_group": "Cmmm", "share_of_atoms": 0.278, "formation_energy_eV_per_atom": -0.218, "structure_is_by_analogy": true}, {"formula": "Os", "share_of_atoms": 0.056}], "energy_above_that_mixture_meV_per_atom": 68, "lower_form_from_a_second_start": {"space_group": "R-3", "cell": {"a": 6.464, "c": 17.718}, "sites": [["Cu", "6c", 0, 0, 0.3325], ["Os", "3a", 0, 0, 0], ["Br", "18f", 0.002, 0.3203, 0.0789]]}}, "structure": {"cell": {"a": 6.501, "c": 18.082}, "sites": [["Cu", "6c", 0, 0, 0.2588], ["Os", "3a", 0, 0, 0], ["Br", "18f", 0.0213, 0.3213, 0.0806]], "relaxed_in": "r²SCAN+rVV10", "before_relaxation": {"source": "a calculated one, made by putting other elements into a structure from the Materials Project or the Crystallography Open Database and relaxing it with the learned potential PET-OMat", "space_group": "R-3", "cell": {"a": 6.702, "c": 19.677}, "sites": [["Cu", "6c", 0, 0, 0.2717], ["Os", "3a", 0, 0, 0], ["Br", "18f", 0.0038, 0.3066, 0.0746]]}}, "notes_on_the_results": {"notes": ["The states at the Fermi level are averaged over about 0.1 eV. Its bands overlap so little that this average may be what gives it most of them, so they and the Sommerfeld coefficient are only rough.", "A second start reached a lower form with another magnetic state, so the kind of order isn't decided.", "Through its 3 Br, Cu shares corners with 3 Os. Through its 6 Br, Os shares corners with 6 Cu.", "The strongest bonds, judged by their lengths, form layers, and the shortest contact between those is Br–Br at 3.78 Å.", "Started from a learned potential's guess instead, DFT relaxes the crystal into another form, with space group R-3 and 23.74 Å³ per atom, which is 11 meV per atom lower, and which the energy above the hull doesn't count. That form is ferromagnetic, with moments of up to 0.75 μB within atomic spheres.", "Neighbours in that form: Cu has 6 Br at 2.61 Å [CuBr₆ octahedron, angles 84 to 94°]. Os has 6 Br at 2.49 Å [OsBr₆ octahedron]. Br has 1 Os at 2.49 Å and 2 Cu at 2.61 Å. The shortest Cu–Cu distance is 3.73 Å and Cu–Os 3.73 Å.", "In that form the strongest bonds, judged by their lengths, form layers, and the shortest contact between those is Br–Br at 3.75 Å.", "The other values and the later notes are of the crystal, and not of that form.", "The magnetic order is undecided, since the lowest states are too close to rank with confidence.", "In its magnetic order, a distortion strains the crystal by up to 0.6% and shifts atoms by up to 0.03 Å, which is averaged out in the structure that is given.", "Any gap is under 0.05 eV, as the valence and conduction bands touch or nearly do. They are at most 0.03 eV apart.", "With spin–orbit coupling any gap is at most 0.04 eV."]}, "run_times": {"relaxation_and_ground_state": ["r²SCAN+rVV10 single point, 19 runs (9 atoms): from 10 s (98 k-points, light settings) to 27 s (98 k-points, spin-polarised, light settings) on 4 vCPUs (Intel Xeon), summing to 5.6 min.", "r²SCAN+rVV10 single point, 20 runs (spin-polarised, light settings): from 5 s (18 atoms, 49 k-points) to 50 s (36 atoms, 32 k-points) on 16 vCPUs, summing to 5.0 min.", "r²SCAN+rVV10 relaxation, 11 runs (spin-polarised): from 8 s (9 atoms, 4×4×4 k-mesh, 2 steps) to 64 s (18 atoms, 256 k-points, 4 steps) on 16 vCPUs, summing to 6.0 min.", "r²SCAN+rVV10 single point with band energies, 3 runs (18 atoms, 256 k-points, spin-polarised): from 77 s (bands at 15 k-points) to 2.3 min (bands at 275 k-points) on 16 vCPUs (Intel Xeon), summing to 5.0 min.", "r²SCAN+rVV10 single point with density of states (18 atoms, 60 k-points, 480-point k-mesh for the density of states, spin-polarised): 2.0 min on 16 vCPUs (Intel Xeon).", "r²SCAN+rVV10+SOC single point with density of states (18 atoms, 60 k-points, 480-point k-mesh for the density of states): 22 min on 16 vCPUs (Intel Xeon).", "r²SCAN+rVV10+SOC single point with band energies (18 atoms, 60 k-points, bands at 15 k-points): 2.4 min on 16 vCPUs (Intel Xeon).", "Together these used 12 vCPU-hours."]}}